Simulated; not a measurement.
{"formula": "Cd4Te3Se", "space_group": "R3m", "property": "quasiparticle band gap", "method": {"name": "G₀W₀ from r²SCAN, without phonons or spin–orbit coupling, but for the values that name the coupling", "program": "dft", "known_error": "In our tests on 16 semiconductors with heavy atoms, none an oxide, G₀W₀ from r²SCAN missed the measured band gap by 0.2 eV on average without spin–orbit coupling, and by 0.13 with it."}, "notes": ["For the gap with spin–orbit coupling, each band edge is moved as the coupling moves it in r²SCAN.", "The DFT code gives the quasiparticle levels, and our own scripts extrapolate them in plane waves and k-points and interpolate them onto a denser mesh of k-points."], "values": {"band_gap_eV": 1.39, "gap_type": "direct", "valence_top_at": "Γ", "conduction_bottom_at": "Γ", "least_direct_gap_eV": 1.39, "numerical_error_eV": 0.06, "quasiparticle_weight_at_valence_top": 0.77, "quasiparticle_weight_at_conduction_bottom": 0.8, "gap_between_the_same_states_in_r²SCAN_eV": 0.82, "gap_between_the_same_states_with_bare_exchange_eV": 5.9, "band_gap_with_spin_orbit_eV": 1.13, "least_direct_gap_with_spin_orbit_eV": 1.13}, "structure": {"cell": {"a": 4.536, "c": 44.43}, "sites": [["Cd", "3a", 0, 0, 0], ["Cd", "3a", 0, 0, 0.2473], ["Cd", "3a", 0, 0, 0.4948], ["Cd", "3a", 0, 0, 0.7424], ["Te", "3a", 0, 0, 0.184], ["Te", "3a", 0, 0, 0.4315], ["Te", "3a", 0, 0, 0.9364], ["Se", "3a", 0, 0, 0.6829]], "relaxed_in": "r²SCAN+rVV10", "starting_structure": "a calculated one from the Alexandria database"}, "ground_state": {"method": "r²SCAN+rVV10", "program": "dft", "energy_above_hull_meV_per_atom": 14, "band_gap_eV": 0.78, "band_gap_with_spin_orbit_eV": 0.52, "magnetic_order": "none"}, "notes_on_the_results": {"notes": ["G₀W₀ starts from r²SCAN without rVV10, whose gap on this structure is 0.82 eV.", "On 128 k-points, with the screening and the empty bands cut off at 100 eV, G₀W₀'s gap is an unconverged 1.30 eV. Extrapolating the mesh, from 49 and 128 points, changes that by +0.03 eV. Extrapolating the basis, by runs with harder PAW files and cutoffs of up to 260 eV on a coarser mesh, and by a remainder that is fitted to higher cutoffs in small cells, changes it by +0.06 eV. The numerical error is about ±0.06 eV, mostly from the basis.", "The remaining notes are on the crystal's structure and ground state.", "Another structure of this formula, one from the Materials Project in space group Pmm2, lies 6 meV per atom below the crystal."]}, "run_times": {"this_property": ["G₀W₀@r²SCAN quasiparticle energies with their ground state, 4 runs (8 atoms): from 13 s (4 k-points, 671 bands, 100 eV screening cutoff) to 55 s (25 k-points, 671 bands, 100 eV screening cutoff) on 4 vCPUs (AMD EPYC), summing to 2.1 min.", "G₀W₀@r²SCAN quasiparticle energies with their ground state, 2 runs (8 atoms): 39 s (49 k-points, 671 bands, 100 eV screening cutoff) and 45 s (4 k-points, 2,584 bands, 260 eV screening cutoff) on 16 vCPUs.", "G₀W₀@r²SCAN quasiparticle energies with their ground state (8 atoms, 128 k-points, 671 bands, 100 eV screening cutoff): 66 s on 60 vCPUs (AMD EPYC).", "r²SCAN+rVV10 single point with band energies, 2 runs (8 atoms, 100 k-points): 13 s (bands at 11 k-points) and 14 s (bands at 14 k-points) on 4 vCPUs (AMD EPYC).", "r²SCAN single point, 2 runs (8 atoms): 11 s (49 k-points) and 16 s (128 k-points) on 4 vCPUs (AMD EPYC).", "r²SCAN single point with band energies, 2 runs (8 atoms, 100 k-points): 12 s (bands at 3 k-points) and 24 s (bands at 59 k-points) on 4 vCPUs (AMD EPYC).", "r²SCAN+SOC single point with band energies (8 atoms, 100 k-points, with a search for the band edges over many further k-points): 34 s on 16 vCPUs (AMD EPYC).", "Together these used 1.9 vCPU-hours."]}}